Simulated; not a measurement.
{"formula": "CdSb", "space_group": "Pbca", "property": "the electronic and static permittivities, Born charges and optical vibrations at Γ", "method": {"name": "the dielectric response, starting from the crystal as relaxed in revPBE+D3", "program": "our DFT code", "as_run": ["Our DFT code calculated the response to a field and the vibrations at Γ by perturbation theory in revPBE+D3, for the relaxed crystal."], "in_general": "Perturbation theory gives the electronic permittivity and, except in most magnets, the Born charges. Where it can't take the ground state's functional, another stands in. Harmonic vibrations give the ions' part. Against measurements, r²SCAN's electronic permittivity was typically 5% off (HSE06's 2%), at worst 31% high or 66% low, and the top frequency 3%. Across 120 crystals, r²SCAN's static permittivity was typically 4% off below 20, and 21% above. Our DFT code gives the electrons' response and force constants. A repeat uses VASP. Our own scripts take slopes where runs give only forces or Berry phases, impose symmetry and sum rules, find the modes, and apply Gonze and Lee's formulas.", "caveats": ["In our tests r²SCAN's ε∞ was 7% above measurement in GaAs, but 29% in Cu₂O, whose band edge has d states."]}, "notes": ["Our DFT code calculated the response to a field and the vibrations at Γ by perturbation theory in revPBE+D3, for the relaxed crystal."], "caution": "Some of these results are doubtful; see the notes after them.", "structure": {"cell": {"a": 6.423, "b": 8.272, "c": 8.457}, "sites": [["Cd", "8c", 0.0517, 0.128, 0.1333], ["Sb", "8c", 0.142, 0.5726, 0.8935]], "relaxed_in": "revPBE+D3", "starting_structure": "a measured one from the Crystallography Open Database"}, "values": {"electronic_permittivity": null, "static_permittivity": null, "refractive_index": null, "birefringence": null, "lowest_optical_vibration_at_Γ_in_cm⁻¹": null, "highest_vibration_at_Γ_without_the_longitudinal_shift_in_cm⁻¹": null, "highest_vibration_at_Γ_with_the_longitudinal_shift_in_cm⁻¹": null}, "notes_on_the_results": {"notes": ["This tool's values are printed only as calculated, and are too unsure to count as results. In revPBE+D3 the gap is only 0.09 eV, which is under the limit that we set for relying on the response to a field.", "Electronic permittivity ε∞, with the ions held: 26.73 along a, 24.66 along b and 26.64 along c, with a mean of 26.01. Well below the gap and above the vibrations, the mean gives a refractive index of 5.100, and the birefringence is 0.204. In revPBE+D3, whose gaps are usually too narrow, the least direct gap is only 0.37 eV, so the index and the figures that follow from it may be too large. In our tests r²SCAN's ε∞ was 7% above measurement in GaAs, but 29% in Cu₂O, whose band edge has d states.", "Born charges in e, as means over directions: Cd +2.29 (principal values +1.61, +2.50 and +2.77), Sb −2.29 (principal values −3.17, −2.60 and −1.11).", "Static permittivity, with the ions free and the cell held: 36.1 along a, 41.7 along b and 34.5 along c, with a mean of 37.4. Of the 11.4 that the ions add to the mean, 4.77 comes from the vibration at 21 cm⁻¹ (kinetic energy 78% Cd and 22% Sb) and 1.81 from that at 49 cm⁻¹ (62% Cd and 38% Sb). The polar vibrations' mean frequency, weighted by what each adds and taken over inverse squares, is 29 cm⁻¹.", "Optical vibrations at Γ, without the longitudinal shift, run from 20 to 182 cm⁻¹, and number 45. The lowest one's kinetic energy is 62% Cd and 38% Sb, and the highest one's 55% Sb and 45% Cd. With the field that a long polar wave brings, the highest frequency in any direction is 183 cm⁻¹, and that vibration's kinetic energy is 52% Cd and 48% Sb."], "on_the_method": {"caveats": ["This tool's values are printed only as calculated, and are too unsure to count as results.", "In revPBE+D3, whose gaps are usually too narrow, the least direct gap is only 0.37 eV, so the index and the figures that follow from it may be too large."]}}, "run_times": {"this_calculation": ["Our DFT code, revPBE+D3 DFPT Γ-point phonons, permittivity and Born charges with their ground state (16 atoms, 96 k-points, 2,016-point k-mesh for the field's response in a reduced basis): 9.4 min on 32 vCPUs (Intel Xeon).", "Our DFT code, revPBE+D3 DFPT permittivity and Born charges with their ground state (16 atoms, 350 k-points, 3,528-point k-mesh for the field's response in a reduced basis): 18 min on 32 vCPUs (Intel Xeon).", "Our DFT code, revPBE+D3 DFPT Γ-point phonons with their ground state (16 atoms, 350 k-points): 22 min on 16 vCPUs (AMD EPYC).", "Together these used 20 vCPU-hours."]}}